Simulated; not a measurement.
{"series": "A radical breaks one of a surface atom's bonds (the etchant: Cl; the surface: Si(100)-(2×1), with one Cl on each dimer atom; the site: 1; the atom's end groups at first: Cl; the atom that the radical attacks: the reacting one; the atom's replaced neighbours: 3 Ge; the kind of bond: one to the solid; the earlier steps' gas: Cl₂)", "what_changes": "the number of earlier steps on that atom, and where an atom has unlike bonds the one that breaks", "about": "These values are gathered from the members' own records, and the series may have further members that aren't given here. A pair of members is compared in the methods that have both. The methods disagree on it if two put it in opposite orders, each by more than any stated margin, and it's otherwise too close to tell if one is within that margin. Signs are counted likewise. A percentage is null where the mean size is within the margin. Agreement between methods doesn't show that they're right.", "quantities": [{"quantity": "the adsorption energy, in eV", "methods_and_checks": [{"for": ["0, (*Ge)₂(*GeCl)SiCl, bond to *Ge (a back bond)", "0, (*Ge)₂(*GeCl)SiCl, bond to *GeCl (a dimer bond)"], "about": "Plane-wave PAW DFT on slabs in the DFT code, with no zero-point terms. A learned potential proposed the structures, r²SCAN+rVV10 converged them, and any other method is a single point on those. For five abstractions of H from silanes and germane by H or Br atoms in the gas, whose measured activation energies are 0.03 to 0.22 eV, r²SCAN+rVV10 and HSE06-D3(BJ) gave no barrier, and CCSD(T) on r²SCAN+rVV10's paths was 67% too low, so all missed our mark. The highest step of one atom's removal didn't predict the measured activation energies of eight whole etches of Si and SiO₂, and missed our mark. Three of those, all by halogens or their atoms, had a stage for which no path to a stable product was found, and the other five were off by 0.8 eV on average (about 80%). RPBE has no dispersion term, so can put a state that dispersion binds, as it does a large adsorbed molecule, far too high. The methods' agreement is therefore also counted without it."}, {"for": ["1, (*Ge)₂SiCl₂, bond to *Ge (a back bond)", "2, (*Ge)SiCl₃, bond to *Ge (a back bond)"], "about": "Plane-wave PAW DFT on slabs in the DFT code, with no zero-point terms. A learned potential proposed the structures, r²SCAN+rVV10 converged them, and any other method is a single point on those. For five abstractions of H from silanes and germane by H or Br atoms in the gas, whose measured activation energies are 0.03 to 0.22 eV, r²SCAN+rVV10 and HSE06-D3(BJ) gave no barrier, and CCSD(T) on r²SCAN+rVV10's paths was 67% too low, so all missed our mark. The highest step of one atom's removal didn't predict the measured activation energies of eight whole etches of Si and SiO₂, and missed our mark. Three of those, all by halogens or their atoms, had a stage for which no path to a stable product was found, and the other five were off by 0.8 eV on average (about 80%). RPBE has no dispersion term, so can put a state that dispersion binds, as it does a large adsorbed molecule, far too high. The methods' agreement is therefore also counted without it. A value “on a cluster” is a hybrid's on the slab, corrected to the named method on a cluster that is cut from it, and so isn't independent of that hybrid's."}], "members": [{"member": "0, (*Ge)₂(*GeCl)SiCl, bond to *Ge (a back bond)", "note": "Its own record lists a doubt. One of its states has partly filled levels, and so no true spin state.", "r²SCAN+rVV10": -0.38, "HSE06-D3(BJ)": -0.24, "rev-vdW-DF2": -0.52, "RPBE": 0.16}, {"member": "0, (*Ge)₂(*GeCl)SiCl, bond to *GeCl (a dimer bond)", "note": "Its own record lists a doubt. One of its states has partly filled levels, and so no true spin state.", "r²SCAN+rVV10": -0.37, "HSE06-D3(BJ)": -0.3, "rev-vdW-DF2": -0.47, "RPBE": -0.14}, {"member": "1, (*Ge)₂SiCl₂, bond to *Ge (a back bond)", "note": "Its own record lists a doubt. Its layer is crowded, and the value includes that strain or its relief.", "r²SCAN+rVV10": -0.54, "HSE06-D3(BJ)": -0.38, "rev-vdW-DF2": -0.68, "RPBE": -0.46, "ωB97M-V on a cluster": -0.06}, {"member": "2, (*Ge)SiCl₃, bond to *Ge (a back bond)", "note": "Its own record lists a doubt. Earlier steps left its group in a pit, and the value includes the relief of any strain there. Its layer is crowded, and the value includes that strain or its relief.", "r²SCAN+rVV10": -0.39, "HSE06-D3(BJ)": -0.3, "rev-vdW-DF2": -0.49, "RPBE": -0.16, "ωB97M-V on a cluster": -0.18}], "agreement": {"margin": 0.03, "all methods but RPBE and ωB97M-V on a cluster": {"on_each_member's_sign": {"agree": 4, "disagree": 0}, "on_each_pair's_order": {"agree": 3, "disagree": 1, "too_close_to_tell": 2}}, "all methods": {"on_each_member's_sign": {"agree": 3, "disagree": 1}, "on_each_pair's_order": {"agree": 2, "disagree": 2, "too_close_to_tell": 2}}, "HSE06-D3(BJ) against r²SCAN+rVV10": {"on_each_member's_sign": {"agree": 4, "disagree": 0}, "on_each_pair's_order": {"agree": 3, "disagree": 0, "too_close_to_tell": 3}, "mean_difference": 0.115, "mean_absolute_difference_as_percent_of_the_mean_size": 27.4, "mean_absolute_difference_in_changes_between_members_as_percent_of_their_mean_size": 61.5}, "rev-vdW-DF2 against r²SCAN+rVV10": {"on_each_member's_sign": {"agree": 4, "disagree": 0}, "on_each_pair's_order": {"agree": 3, "disagree": 0, "too_close_to_tell": 3}, "mean_difference": -0.12, "mean_absolute_difference_as_percent_of_the_mean_size": 28.6, "mean_absolute_difference_in_changes_between_members_as_percent_of_their_mean_size": 30.8}, "RPBE against r²SCAN+rVV10": {"on_each_member's_sign": {"agree": 3, "disagree": 1}, "on_each_pair's_order": {"agree": 3, "disagree": 0, "too_close_to_tell": 3}, "mean_difference": 0.27, "mean_absolute_difference_as_percent_of_the_mean_size": 64.3, "mean_absolute_difference_in_changes_between_members_as_percent_of_their_mean_size": 265.4}, "ωB97M-V on a cluster against r²SCAN+rVV10": {"on_each_member's_sign": {"agree": 2, "disagree": 0}, "on_each_pair's_order": {"agree": 0, "disagree": 1}, "mean_difference": 0.345, "mean_absolute_difference_as_percent_of_the_mean_size": 74.2, "mean_absolute_difference_in_changes_between_members_as_percent_of_their_mean_size": 180.0}}}, {"quantity": "the reaction energy, in eV", "methods_and_checks": [{"for": ["0, (*Ge)₂(*GeCl)SiCl, bond to *Ge (a back bond)", "0, (*Ge)₂(*GeCl)SiCl, bond to *GeCl (a dimer bond)"], "about": "Plane-wave PAW DFT on slabs in the DFT code, with no zero-point terms. A learned potential proposed the structures, r²SCAN+rVV10 converged them, and any other method is a single point on those. For five abstractions of H from silanes and germane by H or Br atoms in the gas, whose measured activation energies are 0.03 to 0.22 eV, r²SCAN+rVV10 and HSE06-D3(BJ) gave no barrier, and CCSD(T) on r²SCAN+rVV10's paths was 67% too low, so all missed our mark. The highest step of one atom's removal didn't predict the measured activation energies of eight whole etches of Si and SiO₂, and missed our mark. Three of those, all by halogens or their atoms, had a stage for which no path to a stable product was found, and the other five were off by 0.8 eV on average (about 80%). RPBE has no dispersion term, so can put a state that dispersion binds, as it does a large adsorbed molecule, far too high. The methods' agreement is therefore also counted without it."}, {"for": ["1, (*Ge)₂SiCl₂, bond to *Ge (a back bond)", "2, (*Ge)SiCl₃, bond to *Ge (a back bond)"], "about": "Plane-wave PAW DFT on slabs in the DFT code, with no zero-point terms. A learned potential proposed the structures, r²SCAN+rVV10 converged them, and any other method is a single point on those. For five abstractions of H from silanes and germane by H or Br atoms in the gas, whose measured activation energies are 0.03 to 0.22 eV, r²SCAN+rVV10 and HSE06-D3(BJ) gave no barrier, and CCSD(T) on r²SCAN+rVV10's paths was 67% too low, so all missed our mark. The highest step of one atom's removal didn't predict the measured activation energies of eight whole etches of Si and SiO₂, and missed our mark. Three of those, all by halogens or their atoms, had a stage for which no path to a stable product was found, and the other five were off by 0.8 eV on average (about 80%). RPBE has no dispersion term, so can put a state that dispersion binds, as it does a large adsorbed molecule, far too high. The methods' agreement is therefore also counted without it. A value “on a cluster” is a hybrid's on the slab, corrected to the named method on a cluster that is cut from it, and so isn't independent of that hybrid's."}], "members": [{"member": "0, (*Ge)₂(*GeCl)SiCl, bond to *Ge (a back bond)", "note": "Its own record lists a doubt. One of its states has partly filled levels, and so no true spin state.", "r²SCAN+rVV10": -1.6, "HSE06-D3(BJ)": -1.5, "rev-vdW-DF2": -1.64, "RPBE": -0.92}, {"member": "0, (*Ge)₂(*GeCl)SiCl, bond to *GeCl (a dimer bond)", "note": "Its own record lists a doubt. One of its states has partly filled levels, and so no true spin state.", "r²SCAN+rVV10": -1.72, "HSE06-D3(BJ)": -1.69, "rev-vdW-DF2": -1.7, "RPBE": -0.89}, {"member": "1, (*Ge)₂SiCl₂, bond to *Ge (a back bond)", "note": "Its own record lists a doubt. Its layer is crowded, and the value includes that strain or its relief.", "r²SCAN+rVV10": -2.64, "HSE06-D3(BJ)": -2.57, "rev-vdW-DF2": -2.51, "RPBE": -1.99, "ωB97M-V on a cluster": -2.65}, {"member": "2, (*Ge)SiCl₃, bond to *Ge (a back bond)", "note": "Its own record lists a doubt. Earlier steps left its group in a pit, and the value includes the relief of any strain there. Its layer is crowded, and the value includes that strain or its relief.", "r²SCAN+rVV10": -4.4, "HSE06-D3(BJ)": -4.11, "rev-vdW-DF2": -4.19, "RPBE": -5.86, "ωB97M-V on a cluster": -4.23}], "agreement": {"margin": 0.03, "all methods but RPBE and ωB97M-V on a cluster": {"on_each_member's_sign": {"agree": 4, "disagree": 0}, "on_each_pair's_order": {"agree": 6, "disagree": 0}}, "all methods": {"on_each_member's_sign": {"agree": 4, "disagree": 0}, "on_each_pair's_order": {"agree": 5, "disagree": 0, "too_close_to_tell": 1}}, "HSE06-D3(BJ) against r²SCAN+rVV10": {"on_each_member's_sign": {"agree": 4, "disagree": 0}, "on_each_pair's_order": {"agree": 6, "disagree": 0}, "mean_difference": 0.123, "mean_absolute_difference_as_percent_of_the_mean_size": 4.7, "mean_absolute_difference_in_changes_between_members_as_percent_of_their_mean_size": 8.7}, "rev-vdW-DF2 against r²SCAN+rVV10": {"on_each_member's_sign": {"agree": 4, "disagree": 0}, "on_each_pair's_order": {"agree": 6, "disagree": 0}, "mean_difference": 0.08, "mean_absolute_difference_as_percent_of_the_mean_size": 3.9, "mean_absolute_difference_in_changes_between_members_as_percent_of_their_mean_size": 9.2}, "RPBE against r²SCAN+rVV10": {"on_each_member's_sign": {"agree": 4, "disagree": 0}, "on_each_pair's_order": {"agree": 5, "disagree": 0, "too_close_to_tell": 1}, "mean_difference": 0.175, "mean_absolute_difference_as_percent_of_the_mean_size": 34.9, "mean_absolute_difference_in_changes_between_members_as_percent_of_their_mean_size": 74.0}, "ωB97M-V on a cluster against r²SCAN+rVV10": {"on_each_member's_sign": {"agree": 2, "disagree": 0}, "on_each_pair's_order": {"agree": 1, "disagree": 0}, "mean_difference": 0.08, "mean_absolute_difference_as_percent_of_the_mean_size": 2.6, "mean_absolute_difference_in_changes_between_members_as_percent_of_their_mean_size": 10.2}}}]}